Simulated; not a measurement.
{"formula": "BiScO4", "space_group": "Cmmm", "property": "point defect", "of": {"defect": "Sc vacancy"}, "method": {"name": "HSE06 supercell at one k-point, with the atoms held where r²SCAN left them after a search in PBEsol, and corrected for its size", "program": "VASP 6.6.1, with our DFT code for the band gap and the permittivities, and pydefect 0.10.1 for the correction", "known_error": "This sort of defect wasn't checked systematically, but donors' levels deeper than 0.1 eV were 0.3 eV from measured ones on average, and anion vacancies' 0.5 eV."}, "notes": ["Charges from +3 to −3 were calculated, in a supercell of 72 atoms whose images lie 9.7 Å apart. There, at one mean-value k-point, away from Γ, VASP relaxed 54 defect structures with PBEsol, and then, with r²SCAN, the best at each charge that the defect held. A relaxation stops, often at its first step in the second functional, once it is predicted to gain under 4 meV more in the first or 8 meV in the second, and that gain is counted. One that runs out of steps may have up to 50 meV left. The size correction (after Kumagai and Oba) uses a static permittivity of 16.5 to 17.6 by axis.", "Only the nearest neighbours are listed, so longer bonds may be left out."], "caution": "Some of these results are doubtful; see the notes after them.", "values": {"host_band_gap_eV": 1.75, "stable_charges": null, "transition_levels": [{"charges": "+3/+1", "above_valence_band_eV": 0.88, "below_conduction_band_eV": 0.87}, {"charges": "+1/-1", "above_valence_band_eV": null, "below_conduction_band_eV": null}, {"charges": "-1/-3", "above_valence_band_eV": 1.56, "below_conduction_band_eV": 0.19}]}, "structure": {"cell": {"a": 6.735, "b": 6.992, "c": 3.282}, "sites": [["Bi", "2a", 0, 0, 0], ["Sc", "2c", 0.5, 0, 0.5], ["O", "4g", 0.3059, 0, 0], ["O", "4j", 0, 0.1952, 0.5]], "relaxed_in": "r²SCAN", "starting_structure": "a calculated one from the Alexandria database"}, "ground_state": {"method": "r²SCAN", "program": "our DFT code", "energy_above_hull_meV_per_atom": 22, "magnetic_order": "none"}, "notes_on_the_results": {"notes": ["VASP then ran HSE06 on six of the defect's structures and on the perfect cell, with the atoms held. Those are the states that were stable in r²SCAN or might become so, and the hybrid hasn't tested any other charge. The valence-band top is the perfect cell's highest level, moved by r²SCAN's step from its k-point to the true top, and the gap of 1.7 eV is HSE06's by our DFT code. These values leave out spin–orbit coupling, which widens the ground state's gap by 0.04 eV.", "As the Fermi level rises through the gap, the defect's charge seems to go from +3 to +1, then −1, then −3. (+3/+1) lies 0.88 eV above the valence-band top and 0.87 eV below the conduction-band bottom. It takes more than one electron at once, but there the charge +2 lies 0.10 eV higher, so near that a negative U isn't shown. (+1/−1) isn't settled: at a charge of 0, not every starting structure settled in the search for a distortion that traps its electron. Whatever that state's energy, the charges +1 and −1 cross 1.46 eV above the valence-band top and 0.29 eV below the conduction-band bottom, so the donor level is at least that deep. The charge of −1 may not be stable at all, since the state at a charge of 0 may lie lower. (−1/−3) lies 1.56 eV above the valence-band top and 0.19 eV below the conduction-band bottom. It takes more than one electron at once (negative U), and there the charge −2 lies 0.52 eV higher.", "Counting from the valence-band top, the study from r²SCAN's energies, in the same gap, has (+3/+2) at 0.79 eV; (+2/+1) at 0.90 eV; (+1/−3) unsettled at 1.44 eV.", "At a charge of −3, its 6 nearest O (at first 2.10 to 2.13 Å away) move about 0.1 Å outwards. At a charge of −1, one O atom nearby moves 1.9 Å, into the empty site, and then has 2 O at 1.45 Å. At a charge of +1, one O atom nearby moves 1.9 Å, into the empty site, and then has 2 O at 1.45 Å. At a charge of +3, one O atom nearby moves 2.0 Å, into the empty site, and then has 2 O at 1.40 to 1.47 Å, while one other O atom moves 1.1 Å, and 5 atoms have between them formed 3 O–O bonds of 1.40 to 1.47 Å.", "At a charge of +1, HSE06 leaves a force of 1.5 eV/Å, net of any in the perfect cell, on an atom, so that state might gain up to some tenths of an eV by relaxing.", "At a charge of −1 or above, the vacancy's holes can bond the anions around it in many ways. So further starting structures brought those anions together, or moved one towards the empty site. The most promising new structures, if any, were also relaxed in r²SCAN, and count where it finds them clearly lower. A still lower one isn't ruled out. That near the conduction-band bottom, and at so high a charge, (−1/−3) may not lie in the gap at all, given the error of the correction for the cell's size. Not every starting structure settled in the search for a distortion that traps an electron at a charge of +1, so a lower state at a charge of 0 may have been missed.", "The remaining notes are on the crystal's structure and ground state.", "At its size, the gap in r²SCAN is typically 20 to 40% too narrow, by our tests, and can be under half the real one."]}, "run_times": {"this_property": ["Our DFT code, r²SCAN single point (6 atoms, 128 k-points): 5 s on 4 vCPUs (AMD EPYC).", "Our DFT code, HSE06 single point with band energies (6 atoms, 216 k-points, bands at 1 k-point): 31 s on 16 vCPUs (AMD EPYC).", "Our DFT code, r²SCAN single point with band energies (6 atoms, 216 k-points, bands at 4 k-points): 6 s on 4 vCPUs (AMD EPYC).", "Our DFT code, r²SCAN DFPT Γ-point phonons, permittivity and Born charges with their ground state (6 atoms, 512 k-points, further k-points of its own for the field's response): 42 s on 16 vCPUs (AMD EPYC).", "pydefect, finite-size charge corrections, 78 runs: 2 to 5 s each on 4 vCPUs, summing to 3.3 min.", "Its runs, timed or not, include those on the perfect crystal, and the semilocal search for the defect's structures."]}}